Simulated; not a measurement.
{"formula": "Rh2CuSn", "space_group": "Fm-3m", "property": "relaxed structure and ground state", "method": {"name": "r²SCAN+D3", "program": "dft", "in_general": "The crystal is relaxed with density functional theory in a plane-wave PAW code, using r²SCAN+D3, with spin. That is r²SCAN, a meta-GGA functional, with the D3(BJ) correction for dispersion forces. DFT starts from a learned potential's guess (PET-MAD or PET-OMat) where that lies near the starting structure, and from the starting structure too where the guess goes far. A few collinear magnetic orders are tried wherever a moment survives, and the relaxation keeps the starting symmetry unless such an order lowers it. All this is at 0 K, for perfectly ordered crystals, without zero-point energy, spin–orbit coupling or a Hubbard U. D3 adds an attraction between pairs of atoms, whose strength goes by their elements and their numbers of neighbours. It is used with Becke–Johnson damping and without its three-body term. D4 has one, but its pair terms differ too, since they depend on charges and have other fitted numbers. In the binding between layers, chains or molecules, that difference outweighed the triples in about half of 38 crystals that we compared. For some elements the pairs' strength can change abruptly with the number of neighbours, which put steps of up to 75 meV per atom in the energies of their measured crystals as we scaled the cells. Such steps turned up with Cr, Mn, Fe, Co, Ni, Ge, Mo, Tc, Ru, Pd, In, Sn, W, Re, Tl and Pb, though seldom with some of them.", "caveats": ["Grey tin, the reference for Sn, really lies about 0.02 eV per atom below white tin, the metal (Mehl et al., arXiv:2010.07168), and r²SCAN makes that 0.13. So a metal's formation energy can be about 0.1 eV too high for each Sn atom, as our fit to measured intermetallics also finds, with a wide scatter. That changes its energy above competing phases only as far as elemental Sn is one of those competing phases."]}, "notes": ["Grey tin, the reference for Sn, really lies about 0.02 eV per atom below white tin, the metal (Mehl et al., arXiv:2010.07168), and r²SCAN makes that 0.13. So a metal's formation energy can be about 0.1 eV too high for each Sn atom, as our fit to measured intermetallics also finds, with a wide scatter. That changes its energy above competing phases only as far as elemental Sn is one of those competing phases.", "The dispersion term of r²SCAN+D3 can change abruptly with an atom's number of neighbours. As we scaled measured crystals' cells, this put steps of up to 6 meV per atom in the energies of some with Sn. We didn't check this crystal or its elements' references for such a step. One could make its cell and energy wrong."], "structure": {"cell": {"a": 6.122}, "sites": [["Rh", "8c", 0.25, 0.25, 0.25], ["Cu", "4a", 0, 0, 0], ["Sn", "4b", 0.5, 0.5, 0.5]], "relaxed_in": "r²SCAN+D3", "starting_structure": "a measured one from the Crystallography Open Database", "before_relaxation": {"space_group": "Fm-3m", "cell": {"a": 6.146}, "sites": [["Rh", "8c", 0.25, 0.25, 0.25], ["Cu", "4a", 0, 0, 0], ["Sn", "4b", 0.5, 0.5, 0.5]]}}, "values": {"volume_Å3_per_atom": 14.34, "density_g_per_cm3": 11.24, "formation_energy_eV_per_atom": -0.392, "band_gap_eV": 0.0, "magnetic_order": "none"}, "measured": ["Measured at an unlisted temperature: a = 6.146 Å (Suits, Solid State Communications 18, 423, 1976; COD 1525353). The relaxed volume is 1.2% smaller."], "notes_on_the_results": {"notes": ["Relaxed Rh₂CuSn: space group Fm-3m, 4 atoms in the primitive cell, 14.34 Å³ per atom, 11.24 g/cm³", "Neighbours: Rh has 4 Cu at 2.65 Å, 4 Sn at 2.65 Å and 6 Rh at 3.06 Å. Cu has 8 Rh at 2.65 Å and 6 Sn at 3.06 Å. Sn has 8 Rh at 2.65 Å and 6 Cu at 3.06 Å.", "Formation energy: −0.392 eV per atom, from fcc Rh (space group Fm-3m), fcc Cu (space group Fm-3m) and grey Sn (space group Fd-3m).", "Magnetism: no moments. No lower state came from starting with parallel spins.", "Band gap (r²SCAN+D3): none, so it is a metal. The density of states at the Fermi level, averaged over about 0.1 eV, is 0.38 per eV per atom."]}, "run_times": {"this_calculation": ["r²SCAN+D3 single point, 4 runs (4 atoms): from 5 s (6×6×6 k-mesh, spin-polarised) to 8 s (8×8×8 k-mesh, spin-polarised, light settings) on 4 vCPUs (Intel Xeon), summing to 25 s.", "r²SCAN+D3 relaxation, 2 runs (4 atoms): 6 s (9×9×9 k-mesh, 5 steps) and 13 s (15×15×15 k-mesh, 4 steps) on 4 vCPUs (Intel Xeon).", "r²SCAN+D3 single point with band energies (4 atoms, 9×9×9 k-mesh, bands at 132 k-points): 7 s on 4 vCPUs (Intel Xeon).", "s-dftd3, D3 dispersion energies at several volumes (4 atoms): 1 s on 4 vCPUs (Intel Xeon).", "Together these used 3.5 vCPU-minutes."]}}